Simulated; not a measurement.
{"step": "Hf–O + H₂ → Hf–H + H–O", "site": "one of the stack's own Hf–O bonds", "place": "1.7 Å into the amorphous HfO₂ from interface 2, amorphous In₃GaZn₂O₈ over amorphous HfO₂", "stack": "amorphous HfO₂ on amorphous In₃GaZn₂O₈", "series": ["the step X–Y + H₂ → X–H + H–Y (X and Y are the bond's own atoms), at the bonds of one interface in a stack of amorphous HfO₂ on amorphous In₃GaZn₂O₈, at interface 2, amorphous In₃GaZn₂O₈ over amorphous HfO₂"], "model": "The clean cell has 260 atoms and is 11.0 × 11.0 Å in the plane. It repeats 14 Å of amorphous In₃GaZn₂O₈ and 12 Å of amorphous HfO₂, with no vacuum. The periodic stack has 14 Å of amorphous In₃GaZn₂O₈ and 12 Å of amorphous HfO₂, with two abrupt interfaces and no hydrogen. Both glasses were melted and quenched together, with walls to keep their cations from mixing, on the learned potential NEP89, and then annealed on the learned potential PET-MAD, while a restraint kept the layers from polarising along the normal. This one was chosen from 8 that r²SCAN relaxed, by their energies, gaps, built-in fields and odd coordinations. It was quenched as InGaZnO₄, and In then replaced half of the Ga, evenly in depth and on the sites with more neighbours. r²SCAN aged it by keeping whichever of 812 local disturbances lowered it, and relaxed its atoms and its period at a fixed area. The glass rearranged on that replacement, with atoms moving by up to 2.3 Å, so a site may have other neighbours than in the InGaZnO₄ stack. The disorder of so small a cell leaves a built-in field of about 0.4 V/nm in the amorphous In₃GaZn₂O₈, in r²SCAN. It is one model of many possible local structures.", "method": "Plane-wave PAW DFT in our DFT code, with waves that fade out about a cutoff of 510 eV and end at 561, the one k-point (¼, ¼, ¼) and 0.01 eV of Gaussian smearing. A model of springs sketched routes for this step, with its possible partners and the sides from which they meet. PET-MAD and another learned potential followed those, and proposed 2 routes. The meta-GGA r²SCAN took a single point at each one's top, and relaxed the ends of each, with all atoms free in a fixed lattice. It ran a climbing-image nudged elastic band of five inner images on 1 of them. The screened hybrid HSE06 then relaxed that route's ends and band again. The values in the double range-separated hybrid HISS are single points on HSE06's structures. The values in r²SCAN+rVV10 and the GGA RPBE are single points on r²SCAN's structures. The periodic images of each stage's fitted dipole are removed by this study's own model of layered dielectrics. Every functional's start, top and end were solved with a search for lower electronic states. This is one step at one site of one model, and another mechanism can be lower. The energies have no vibrations, tunnelling or temperature.", "known_errors": "Against 10 measured activation energies of H₂'s reaction with dangling bonds and of the H's loss, with zero-point terms, HSE06 was 0.35 eV off on average (16% of their size). That missed our marks, but beat predicting no change between like cases. The others' mean misses were: HISS 0.36 eV (17%), r²SCAN 0.39 eV (18%). At the Si and Ge of a channel, its barriers counted from H₂ in the gas were on average 0.33 eV too low (21%), and its energies to free an H atom 0.48 eV too high (18%). Some of the measured barriers count from H₂ dissolved in the oxide, which could move that first error by 0.1 eV (6%) either way. Those are all in Si, SiGe, SiC or SiO₂, and no other material's, passivant's or step's energy was checked. In 162 cases drawn at random, a wider search from another seed found a top over 0.1 eV lower in r²SCAN for 11, by up to 1.05 eV (65% of its barrier). In 124 cases, VASP's r²SCAN barrier on the same structures differed by 0.01 eV on average (0.9%).", "notes": ["The two paths differ in whether In39–O102 changes, so some of the functionals' spread may come from that."], "conventions": "The reaction energy is the end's less the start's. Each is this route's own local minimum, with the reactants or the products side by side, and their lowest form can lie well under it. Atoms keep their numbers in the clean stack, but for added ones and the site's own H, which follow those, and z runs across the layers. Each near atom is given in one periodic image, so a bond may cross the cell's edge. An IAO charge is an atom's charge in our DFT code's intrinsic atomic orbitals.", "bonds_in_HSE06": {"broken": ["O67–Hf145", "H261–H262"], "formed": ["In39–O102", "O67–H262", "Hf145–H261", "Hf152–H261"]}, "barrier_eV": {"HSE06": 1.17, "HISS": 1.32, "r²SCAN": 1.13, "r²SCAN+rVV10": 1.13, "RPBE": 1.04}, "reverse_barrier_eV": {"HSE06": 0.6, "HISS": 0.68, "r²SCAN": 0.49, "r²SCAN+rVV10": 0.48, "RPBE": 0.46}, "reaction_energy_eV": {"HSE06": 0.57, "HISS": 0.64, "r²SCAN": 0.65, "r²SCAN+rVV10": 0.65, "RPBE": 0.58}, "eV over the neutral site alone and H₂ in the gas": {"start": {"HSE06": 0.91, "HISS": 0.8, "r²SCAN": 0.85, "r²SCAN+rVV10": 0.73, "RPBE": 1.41}, "top": {"HSE06": 2.07, "HISS": 2.12, "r²SCAN": 1.99, "r²SCAN+rVV10": 1.86, "RPBE": 2.44}, "end": {"HSE06": 1.48, "HISS": 1.43, "r²SCAN": 1.5, "r²SCAN+rVV10": 1.38, "RPBE": 1.98}}, "agreement_of_the_functionals": {"spread_of_the_barrier": "0.28 eV, or 24% of HSE06's barrier", "all_give_the_reaction_energy_one_sign": true}, "paths": {"HSE06": {"distance_along_it_angstrom": [0.0, 1.19, 2.54, 4.25, 5.68, 6.99, 8.25], "uncorrected_energy_eV": [0.0, 0.06, 0.39, 0.85, 1.17, 0.84, 0.57], "lengths_angstrom": {"In39–O102": [2.66, 2.7, 2.49, 2.37, 2.35, 2.34, 2.33], "O67–Hf145": [2.63, 2.64, 2.65, 2.92, 3.25, 3.43, 3.23], "O67–H262": [4.0, 3.31, 3.03, 1.94, 1.3, 0.96, 0.99], "Hf145–H261": [3.23, 3.66, 2.77, 2.38, 2.15, 2.04, 1.98], "Hf152–H261": [4.36, 4.33, 3.35, 2.76, 2.2, 1.96, 1.93], "H261–H262": [0.76, 0.76, 0.74, 0.74, 0.91, 1.83, 2.85]}}, "r²SCAN": {"distance_along_it_angstrom": [0.0, 1.37, 2.57, 3.86, 5.01, 6.47, 7.76], "uncorrected_energy_eV": [0.0, 0.26, 0.64, 0.84, 1.13, 0.89, 0.65], "lengths_angstrom": {"O67–Hf145": [2.67, 2.71, 2.72, 3.07, 3.27, 3.5, 3.23], "O67–H262": [3.99, 3.28, 2.25, 1.89, 1.28, 0.97, 0.99], "Hf145–H261": [3.23, 2.81, 2.71, 2.33, 2.16, 2.05, 1.99], "Hf152–H261": [4.36, 3.46, 3.28, 2.57, 2.19, 1.95, 1.93], "H261–H262": [0.75, 0.74, 0.74, 0.75, 0.92, 1.92, 2.85]}}}, "hydrogen's_vibrations_in_r²SCAN": {"moving_atoms_with_all_others_held": ["H261", "H262"], "harmonic_modes_per_cm": {"start": [340, 487, 692, 809, 1006, 4151], "top": ["644i", 722, 985, 1358, 1739, 2162], "end": [852, 1109, 1173, 1184, 1545, 3063], "H₂ in the gas": [4437]}, "zero_point_energy_to_add_eV": {"barrier": {"H": -0.032, "D": -0.023}, "top_over_H₂_in_the_gas": {"H": 0.16, "D": 0.11}, "reverse_barrier": {"H": -0.121, "D": -0.086}, "reaction_energy": {"H": 0.089, "D": 0.063}}}, "rates": {"about": "Estimates as (kT/h) exp(−barrier/kT), with any zero-point term above, and with no entropy or tunnelling. They are for atoms that already lie as at that end, so the supply of a reactant isn't in them. A barrier under 0.15 eV has none, nor has a path with no top between its ends, or an end that is held or that lies over a dip. The isotope ratio is from the harmonic partition functions of the modes above. An error of 0.1 eV is a factor of 18 at 125 °C, and of 6 at 400 °C.", "forward at 125 °C": {"log10_per_second": {"HSE06": -1.5, "HISS": -3.4, "r²SCAN": -1.0, "r²SCAN+rVV10": -1.0, "RPBE": 0.2}, "spread_in_decades": 3.6, "rate_over_that_with_D_for_every_moving_H": 2.0}, "forward at 400 °C": {"log10_per_second": {"HSE06": 4.6, "HISS": 3.5, "r²SCAN": 4.9, "r²SCAN+rVV10": 4.9, "RPBE": 5.6}, "spread_in_decades": 2.1, "rate_over_that_with_D_for_every_moving_H": 1.9}, "reverse at 125 °C": {"log10_per_second": {"HSE06": 6.9, "HISS": 5.8, "r²SCAN": 8.2, "r²SCAN+rVV10": 8.4, "RPBE": 8.6}, "spread_in_decades": 2.8, "rate_over_that_with_D_for_every_moving_H": 2.9}, "reverse at 400 °C": {"log10_per_second": {"HSE06": 9.6, "HISS": 9.0, "r²SCAN": 10.4, "r²SCAN+rVV10": 10.5, "RPBE": 10.6}, "spread_in_decades": 1.6, "rate_over_that_with_D_for_every_moving_H": 2.0}}, "electrons_in_HSE06": {"gap of amorphous In₃GaZn₂O₈, eV": 2.26, "start": {"iao_charges": {"H261": 0.03, "H262": 0.02, "O67": -0.85, "Hf145": 1.57}}, "top": {"iao_charges": {"H261": -0.14, "H262": 0.18, "O67": -0.79, "Hf145": 1.51}, "localised orbitals over the valence edge of amorphous In₃GaZn₂O₈": [{"eV": 0.37, "spin": "both", "filling": 1.0, "largest_shares": {"O67": 0.3, "H261": 0.18, "O189": 0.08, "O107": 0.07}}]}, "end": {"iao_charges": {"H261": -0.24, "H262": 0.34, "O67": -0.76, "Hf145": 1.49}, "localised orbitals over the valence edge of amorphous In₃GaZn₂O₈": [{"eV": 0.63, "spin": "both", "filling": 1.0, "largest_shares": {"H261": 0.38, "O67": 0.12, "O107": 0.09, "O204": 0.07}}]}}, "ends_in_HSE06": {"start": [{"atom": "H261", "bonds_angstrom": {"H262": 0.756}}, {"atom": "H262", "bonds_angstrom": {"H261": 0.756}}, {"atom": "O67", "bonds_angstrom": {"Hf152": 2.026, "Hf141": 2.068, "Hf145": 2.627}, "bond_angles_degrees": [94.8, 95.6, 136.5]}, {"atom": "Hf145", "bonds_angstrom": {"O184": 2.049, "O204": 2.056, "O258": 2.09, "O224": 2.12, "O225": 2.151, "O219": 2.211, "O67": 2.627}}], "end": [{"atom": "H261", "bonds_angstrom": {"Hf152": 1.928, "Hf145": 1.984}, "bond_angles_degrees": [115.3]}, {"atom": "H262", "bonds_angstrom": {"O67": 0.985}}, {"atom": "O67", "bonds_angstrom": {"H262": 0.985, "Hf141": 2.096, "Hf152": 2.116}, "bond_angles_degrees": [95.6, 110.4, 152.1]}, {"atom": "Hf145", "bonds_angstrom": {"H261": 1.984, "O204": 2.072, "O184": 2.096, "O258": 2.112, "O224": 2.117, "O225": 2.186, "O219": 2.228}}]}, "near_atoms_in_HSE06_angstrom": {"start": {"H262": [-0.57, -2.73, 2.05], "H261": [-0.41, -2.59, 1.32], "O67": [-0.19, 0.44, -0.36], "Hf152": [1.42, 1.29, 0.52], "Zn53": [-1.83, -1.06, 0.44], "Hf145": [1.13, -1.61, -1.34], "O204": [-0.64, -2.26, -0.54], "O224": [2.33, 0.1, -0.94], "O184": [0.28, -0.44, -2.78], "O110": [-1.57, -0.47, 2.27], "Hf141": [-1.33, 0.77, -2.06], "O107": [1.87, -0.44, 1.76], "O231": [0.25, 1.55, 2.41], "O94": [-2.85, 0.02, -0.85], "Zn44": [-1.7, 1.6, 2.26], "In13": [0.29, -0.53, 3.24], "O225": [1.97, -2.71, 0.31], "O192": [0.72, 3.34, 0.36], "O186": [-2.55, 2.51, 0.71], "O189": [-1.3, 2.83, -1.6], "O219": [0.35, -3.22, -2.63], "Hf155": [-1.28, 4.09, 0.21], "O258": [2.85, -2.56, -2.05], "O102": [0.62, -2.54, 3.82], "In39": [1.13, -4.11, 1.74], "Zn49": [-2.7, -1.66, 3.22], "O125": [-0.58, -4.89, 0.68], "O96": [-2.16, -3.51, 3.38], "Zn52": [-0.85, -3.33, 4.86]}, "top, those over 0.1 Å from the start": {"H262": [0.0, 0.0, 0.0], "H261": [0.48, -0.62, 0.46], "O67": [-0.32, 1.15, -0.51], "Zn53": [-1.97, -1.25, 0.48], "O184": [0.13, -0.44, -2.66], "Hf141": [-1.51, 0.94, -2.13], "O107": [2.08, -0.35, 1.87], "O192": [0.74, 3.43, 0.4], "O189": [-1.55, 3.04, -1.75], "O102": [0.59, -2.58, 3.61], "In39": [1.05, -3.99, 1.8], "Zn49": [-2.61, -1.66, 3.33], "O125": [-0.64, -4.83, 0.78]}, "end, those over 0.1 Å from the start": {"H262": [-1.14, 1.66, 0.0], "H261": [0.61, -0.57, 0.38], "O67": [-0.45, 1.16, -0.5], "Hf152": [1.39, 1.19, 0.55], "Zn53": [-1.89, -1.15, 0.48], "O204": [-0.64, -2.28, -0.41], "O224": [2.27, 0.19, -1.03], "O184": [0.09, -0.38, -2.65], "Hf141": [-1.58, 0.94, -2.25], "O107": [2.12, -0.38, 1.93], "O225": [2.01, -2.66, 0.4], "O186": [-2.43, 2.42, 0.66], "O189": [-1.6, 3.07, -1.77], "Hf155": [-1.32, 4.2, 0.24], "O102": [0.61, -2.6, 3.61], "In39": [1.06, -4.0, 1.8], "Zn49": [-2.62, -1.7, 3.31], "O125": [-0.63, -4.82, 0.78]}}, "run_times": ["r²SCAN relaxation in our DFT code (260 atoms): 135 s on 16 vCPUs (AMD EPYC).", "r²SCAN single point with a search for lower states in our DFT code, 4 runs (260 to 262 atoms): 209 to 612 s each on 32 vCPUs (AMD EPYC, Intel Xeon).", "sketches of the reaction's routes from a model of springs: 4 s on 2 vCPUs (Intel Xeon).", "searches for saddles and their ends with a learned potential, and not DFT (262 atoms): 47 s on one shared H100.", "r²SCAN single point in our DFT code, 2 runs (262 atoms): 108 to 138 s each on 16 vCPUs (AMD EPYC, Intel Xeon).", "r²SCAN relaxation of a reaction's end in our DFT code, 4 runs (262 atoms): 167 to 449 s each on 16 vCPUs (AMD EPYC, Intel Xeon).", "search of the reaction's routes with the learned potential PET-MAD (262 atoms): 558 s on 16 vCPUs (AMD EPYC).", "r²SCAN elastic band in our DFT code (262 atoms): 1,061 s on 32 vCPUs (Intel Xeon).", "HSE06 relaxation in our DFT code (260 atoms): 35 s on one H200.", "HSE06 single point with a search for lower states in our DFT code (260 atoms): 1,199 s on 32 vCPUs (AMD EPYC).", "HSE06 relaxation of a reaction's end in our DFT code, 2 runs (262 atoms): 22 to 30 s each on one H200.", "HSE06 elastic band in our DFT code (262 atoms): 164 s on one H200.", "HSE06 single point with a search for lower states in our DFT code, 3 runs (262 atoms): 60 to 68 s each on one H200.", "HISS single point with a search for lower states in our DFT code, 3 runs (262 atoms): 81 to 101 s each on one H200.", "HISS single point with a search for lower states in our DFT code (260 atoms): 1,479 s on 32 vCPUs (AMD EPYC).", "RPBE single point with a search for lower states in our DFT code, 4 runs (260 to 262 atoms): 127 to 179 s each on 32 vCPUs (AMD EPYC, Intel Xeon).", "r²SCAN+rVV10 single point with a search for lower states in our DFT code, 4 runs (260 to 262 atoms): 112 to 171 s each on 32 vCPUs (AMD EPYC, Intel Xeon).", "r²SCAN displacements of hydrogen in our DFT code, 3 runs (262 atoms): 583 to 929 s each on 16 vCPUs (AMD EPYC, Intel Xeon)."]}